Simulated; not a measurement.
{"formula": "Rb2BaNpO5", "space_group": "Immm", "property": "effective masses", "method": {"name": "r²SCAN without spin–orbit coupling or phonons, as the bare bands' conductivity masses, averaged over each edge's carriers at 300 K", "program": "The DFT code and BoltzTraP2 26.3.1"}, "notes": ["A carrier's mass is the harmonic mean over directions.", "The distance to the next band is the least at one k-point, among the states within 0.1 eV of the edge.", "The moments are held in their order, which a real crystal may have lost at 300 K. Another order, even of nearly the same energy, can halve or double a heavy mass.", "Values are capped at 50 mₑ. A heavier mass is only rough, and the interpolation's noise can make it far too light.", "In reality an actinide's 5f bands are much changed by spin–orbit coupling and by correlation, which are left out, so the figures for any edge that is made of them are only a rough guide.", "The remaining notes are on the crystal's structure and ground state.", "A partly filled 5f shell has several states in r²SCAN, and a calculation can end in one that is up to 0.1 eV per atom above the lowest, with another gap and another ranking of the magnetic orders.", "The ground state's moments on neptunium are the spins alone, without the orbital moments that spin–orbit coupling brings. The real moments on neptunium, and their order, may be quite different, or they may vanish.", "r²SCAN puts the filled 5f levels of neptunium too high and the empty ones too low, so the real gap may be much wider than r²SCAN's, as it was by 1.5 to 2 eV in our tests of three dioxides.", "With spin–orbit coupling a gap in r²SCAN is usually too narrow, so it needn't be nearer the real one than the gap without.", "r²SCAN can choose the wrong magnetic order, or give one to a crystal that really has none."], "caution": "Some of these results are doubtful; see the notes after them.", "values": {"electron_mass_mₑ": 4.0, "electron_masses_by_direction_mₑ": {"along a": 1.9, "along b": 4.6, "along c": "over 50"}, "electron_density_of_states_mass_mₑ": 7.0, "effective_density_of_conduction_states_at_300_K_per_cm3": 4.6e+20, "distance_to_the_next_conduction_band_of_its_spin_eV": 0.01, "hole_mass_mₑ": "over 50", "hole_masses_by_direction_mₑ": {"along b": "over 50", "along a": "over 50", "along c": "over 50"}, "hole_density_of_states_mass_mₑ": 26, "effective_density_of_valence_states_at_300_K_per_cm3": 3.4e+21, "distance_to_the_next_valence_band_of_its_spin_eV": 0.6}, "structure": {"cell": {"a": 4.269, "b": 6.084, "c": 13.389}, "sites": [["Rb", "4i", 0, 0, 0.2796], ["Ba", "2b", 0, 0.5, 0.5], ["Np", "2d", 0.5, 0, 0.5], ["O", "2c", 0.5, 0.5, 0], ["O", "8l", 0, 0.2598, 0.1045]], "relaxed_in": "r²SCAN", "starting_structure": "a calculated one from the Alexandria database"}, "ground_state": {"method": "r²SCAN", "program": "dft", "energy_above_hull_meV_per_atom": 2, "magnetic_order": "antiferromagnetic"}, "notes_on_the_results": {"notes": ["Electrons: 1.85 mₑ along a, 4.61 along b and 4600 along c, with a harmonic mean of 3.95. Their density-of-states mass, with all bands and valleys, is 6.96 mₑ. At the edge's own wavevector, the next band of its spin lies 0.07 eV higher. Among the states within 0.1 eV of the edge, that vertical distance falls to about 0.01 eV.", "Holes: 130 mₑ along b, 240 along a and 12000 along c, with a harmonic mean of 250. Their density-of-states mass, with all bands and valleys, is 26.4 mₑ. At the edge's own wavevector, the next band of its spin lies 0.69 eV lower. Among the states within 0.1 eV of the edge, that vertical distance falls to about 0.60 eV.", "HSE06 puts a band edge in another valley, so the masses may differ from these.", "The gap of these bands, 2.02 eV, is well under HSE06's, 4.03, so their edges may be other states than the real ones, or have other shapes.", "The magnetic cell is twice as large as the crystal's primitive cell. That folds the bands, so the next band can be the same one, brought from another wavevector."], "on_the_method": {"known_error": "We have no test on magnets or on bands as narrow as its electrons' and holes', whose masses depend strongly on the functional, and whose real carriers often hop as small polarons."}}, "run_times": {"this_property": ["r²SCAN single point with band energies, 4 runs (18 atoms, 120 k-points, spin-polarised): from 57 s (bands at 55 k-points) to 71 s (bands at 320 k-points) on 16 vCPUs, summing to 4.3 min.", "BoltzTraP2, band interpolation and Boltzmann transport (18 atoms, 12 bands, 311 irreducible k-points): 6 s on 4 vCPUs (AMD EPYC).", "Together these used 69 vCPU-minutes."]}}